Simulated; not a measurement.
{"material": "amorphous La₈₁Ti₁₉ oxide", "family": "amorphous high-κ oxides", "design": {"base": "La", "second": "Ti", "second_percent": 19, "third": null, "third_percent": 0, "fourth": null, "fourth_percent": 0, "nitrogen": 0}, "nominal_atomic_percent": {"La": 31.21, "O": 61.46, "Ti": 7.32}, "method": "One cell of this glass, which learned potentials quenched from the melt and DFT then relaxed. One cell's values scatter about the glass's. Springs kept the hot anions from pairing. So fast a quench leaves more disorder than a real glass has, and the composition may really crystallise or unmix. VASP then calculated the cells in r²SCAN+rVV10 at one k-point, without spin. A cell counts as relaxed if no force is over 0.15 eV/Å. A learned potential proposes how the ions follow a strain or a field, and directions in which it slides are pinned. That can leave one cell's modulus a fifth too high. The moduli are Voigt's averages, an upper bound. Neighbours are counted within 1.32 times the cation's usual distance to its three nearest anions, and their means are over the cations. The mean bond length averages each kind of bond's median. The formation energy is from the elements' crystals and molecules, whose runs had their own cutoff and k-meshes, with no correction. The electrons' responses are plain r²SCAN's. The spectrum is of independent electrons on a finer mesh, with the empty bands raised by HSE06's shift. Tauc's line is fitted where α is 30,000 to 200,000 per cm, and no gap is given where it ends well below the cells' lowest transitions. The index is at 633 nm, from ε∞ in a finite field, with that spectrum's dispersion.", "check_against_measurements": {"summary": "Against measurements on dense films and bulk glasses of oxides and oxynitrides, this method's mean error, and its root-mean-square error in a change, were: density 1% low and 5% (45 cases); Young's modulus 18% low and 21% (29 cases); index 1% high and 3% (34 cases); dielectric constant κ 3% low and 37% (76 cases); Tauc gap 13% low and 23% (31 cases, and 1 with no value). Over amorphous materials of all sorts, they were 1% high and 2% for 50 bond lengths, and 1% high and 13% for 53 coordination numbers. No formation energy or thermal conductivity was compared.", "properties": {"density": {"bar": "met", "least_change_taken_as_resolved": "12%"}, "Young's modulus": {"bar": "missed, with an error in a change of 21% (23% among films), against a bar of 11% and 64% for predicting no change", "least_change_taken_as_resolved": "26%"}, "refractive index": {"bar": "missed, with an error in a change of 4.1% among films, against a bar of 3.5% and 19% for predicting no change", "least_change_taken_as_resolved": "7%"}, "dielectric constant κ": {"bar": "missed, with an error in a change of 37% (45% among films), against a bar of 15% and 90% for predicting no change", "least_change_taken_as_resolved": "57%"}, "Tauc gap": {"bar": "missed, with an error in a change of 23%, against a bar of 9% and 39% for predicting no change", "least_change_taken_as_resolved": "26%"}, "mean bond length": {"bar": "missed, with an error in a change of 2.7% among films, against a bar of 2% and 22% for predicting no change", "least_change_taken_as_resolved": "4%"}, "mean coordination number": {"bar": "missed, with an error in a change of 13% (15% among films), against a bar of 10% and 69% for predicting no change", "least_change_taken_as_resolved": "17%"}}}, "known_limit": "In the comparison with measurements, five of nine films with much La or Zr had a calculated κ of 1.6 to 1.8 times the measured one, though two of LaLuO₃ had a third too little. So a rise in κ that comes from adding either may not be real.", "atoms_in_the_cell": {"La": 32, "O": 62, "Ti": 7}, "density_g_per_cm3": 5.83, "youngs_modulus_gpa": 71.486, "mean_coordination": 6.256, "mean_bond_length_angstrom": 2.388, "formation_energy_ev_per_atom": -3.646, "static_dielectric_constant": 22.669, "refractive_index": 2.077, "tauc_gap_ev": 4.993, "bulk_modulus_gpa": 80.219, "shear_modulus_gpa": 26.447, "electronic_dielectric_constant": 4.17, "hse06_gap_between_levels_at_gamma_ev": 4.936, "failures": [], "structure_from_the_learned_potential": {"cubic_cell_side_angstrom": 11.803, "positions_angstrom": {"La": [[7.164, 4.62, 7.697], [4.42, 8.906, 9.166], [10.881, 9.121, 2.876], [6.046, 9.667, 0.435], [1.957, 6.258, 3.893], [1.047, 0.215, 8.634], [0.162, 9.053, 6.754], [10.297, 6.371, 5.303], [9.737, 10.031, 10.475], [6.26, 3.181, 11.429], [0.74, 0.192, 1.315], [8.458, 3.483, 3.344], [3.852, 6.507, 11.682], [11.643, 3.241, 6.628], [1.259, 3.817, 10.794], [4.5, 0.955, 2.738], [7.71, 6.595, 11.324], [6.713, 0.14, 8.528], [6.799, 9.771, 4.014], [3.347, 3.086, 5.374], [3.66, 0.309, 10.957], [3.915, 10.723, 6.288], [8.505, 0.228, 1.787], [1.223, 8.877, 10.962], [0.366, 3.284, 3.108], [10.007, 2.606, 0.081], [5.064, 5.053, 2.967], [9.529, 11.705, 5.474], [3.023, 9.324, 2.354], [10.346, 5.872, 8.957], [2.253, 5.954, 7.745], [7.898, 8.54, 7.532]], "O": [[5.703, 6.645, 7.704], [7.844, 2.547, 1.138], [10.867, 7.845, 0.35], [7.278, 5.509, 3.891], [11.266, 2.143, 9.812], [4.393, 10.251, 4.022], [11.718, 6.805, 7.288], [5.792, 7.725, 10.796], [9.154, 7.72, 3.765], [3.452, 8.174, 6.669], [3.485, 8.94, 0.016], [7.035, 2.353, 6.824], [7.102, 11.522, 5.847], [8.776, 6.218, 7.125], [11.799, 5.662, 2.502], [0.184, 11.043, 3.805], [1.393, 4.692, 5.616], [10.337, 4.176, 4.738], [2.469, 2.036, 9.562], [8.079, 1.4, 4.183], [1.4, 11.35, 10.952], [3.643, 4.424, 10.281], [6.368, 8.041, 5.427], [10.433, 0.912, 7.538], [2.871, 4.138, 3.238], [0.306, 7.911, 4.509], [0.662, 2.581, 0.832], [3.562, 6.94, 2.293], [3.885, 3.985, 7.487], [1.668, 1.77, 6.483], [10.764, 4.912, 11.309], [1.471, 10.963, 6.242], [5.573, 10.905, 10.358], [9.586, 3.687, 8.038], [10.391, 0.121, 0.342], [7.555, 4.817, 9.908], [3.157, 11.456, 1.436], [5.795, 9.867, 7.633], [9.041, 10.573, 3.465], [9.772, 9.365, 6.227], [5.309, 2.101, 9.427], [8.396, 1.617, 9.921], [1.305, 6.189, 0.057], [0.016, 9.779, 9.03], [4.64, 1.93, 0.65], [2.09, 1.358, 3.708], [0.931, 9.554, 1.466], [6.294, 11.285, 2.202], [11.341, 1.565, 4.922], [3.179, 10.944, 8.658], [10.242, 2.325, 2.334], [0.694, 4.588, 8.677], [8.414, 10.506, 8.738], [8.991, 7.75, 9.636], [5.799, 2.878, 4.036], [4.692, 1.031, 5.531], [2.619, 7.373, 9.546], [8.234, 10.022, 0.356], [5.739, 5.226, 0.702], [6.724, 7.939, 2.121], [8.843, 5.825, 1.56], [4.21, 5.842, 5.168]], "Ti": [[6.536, 1.502, 5.339], [1.019, 0.502, 4.931], [4.955, 7.199, 6.156], [7.961, 6.785, 2.806], [11.417, 6.17, 0.744], [3.859, 3.099, 9.057], [9.765, 2.025, 8.805]]}}, "structure_relaxed_by_dft": {"cubic_cell_side_angstrom": 11.803, "positions_angstrom": {"La": [[7.208, 4.572, 7.742], [4.414, 8.906, 9.177], [10.839, 9.18, 2.93], [6.034, 9.66, 0.445], [1.916, 6.203, 3.834], [1.119, 0.19, 8.625], [0.116, 9.178, 6.6], [10.254, 6.406, 5.294], [9.75, 10.06, 10.449], [6.252, 3.223, 11.437], [0.769, 0.225, 1.19], [8.457, 3.472, 3.331], [3.861, 6.492, 11.683], [11.599, 3.265, 6.604], [1.257, 3.832, 10.75], [4.454, 0.949, 2.739], [7.732, 6.64, 11.306], [6.731, 0.147, 8.543], [6.819, 9.766, 3.997], [3.362, 3.134, 5.42], [3.731, 0.348, 10.941], [4.04, 10.713, 6.28], [8.468, 0.237, 1.72], [1.219, 8.873, 10.94], [0.355, 3.211, 3.102], [10.004, 2.656, 0.063], [5.065, 5.031, 2.979], [9.517, 11.72, 5.458], [3.051, 9.312, 2.332], [10.363, 5.907, 8.945], [2.176, 6.049, 7.681], [7.895, 8.534, 7.548]], "O": [[5.743, 6.583, 7.699], [7.854, 2.588, 1.125], [10.965, 7.87, 0.316], [7.294, 5.502, 3.874], [11.287, 2.122, 9.828], [4.377, 10.249, 3.996], [11.702, 6.894, 7.256], [5.796, 7.731, 10.785], [9.115, 7.75, 3.736], [3.509, 8.167, 6.719], [3.478, 8.926, 0.003], [7.039, 2.31, 6.843], [6.95, 11.5, 5.799], [8.788, 6.188, 7.136], [11.79, 5.593, 2.456], [11.645, 10.835, 4.514], [1.365, 4.705, 5.603], [10.303, 4.2, 4.723], [2.494, 2.063, 9.536], [8.052, 1.404, 4.195], [1.44, 11.351, 10.929], [3.695, 4.397, 10.352], [6.328, 8.062, 5.436], [10.508, 0.883, 7.517], [2.875, 4.029, 3.263], [0.313, 7.875, 4.462], [0.664, 2.61, 0.799], [3.535, 6.888, 2.273], [3.824, 4.061, 7.507], [1.63, 1.785, 6.428], [10.777, 4.927, 11.282], [1.661, 10.99, 6.358], [5.637, 10.955, 10.4], [9.616, 3.642, 8.072], [10.393, 0.073, 0.329], [7.621, 4.808, 9.952], [3.217, 11.434, 1.375], [5.847, 9.85, 7.7], [9.007, 10.615, 3.408], [9.66, 9.302, 6.177], [5.346, 2.159, 9.407], [8.445, 1.582, 9.942], [1.334, 6.158, 0.047], [0.062, 9.785, 9.005], [4.662, 1.953, 0.676], [1.924, 1.099, 3.618], [0.912, 9.67, 1.604], [6.282, 11.292, 2.191], [11.324, 1.601, 4.905], [3.286, 10.986, 8.709], [10.242, 2.271, 2.308], [0.667, 4.626, 8.653], [8.473, 10.562, 8.68], [9.019, 7.774, 9.642], [5.799, 2.901, 4.049], [4.633, 1.077, 5.502], [2.575, 7.389, 9.545], [8.237, 9.942, 0.338], [5.749, 5.239, 0.73], [6.673, 7.929, 2.136], [8.854, 5.874, 1.526], [4.175, 5.827, 5.158]], "Ti": [[6.509, 1.508, 5.332], [0.984, 0.489, 5.055], [4.967, 7.152, 6.176], [7.941, 6.789, 2.779], [11.444, 6.168, 0.721], [3.877, 3.146, 9.061], [9.805, 1.964, 8.806]]}}, "run_times": ["melt and quench on the learned potential PET-MAD-S 1.6 (with VASP's single points, to correct its pressure), 6 runs (101 to 104 atoms): 5,609 to 8,663 s each on 4 vCPUs (AMD EPYC, Intel Xeon).", "r²SCAN+rVV10 relaxation in VASP, 6 runs (101 to 104 atoms): 966 to 4,099 s each on 16 vCPUs (AMD EPYC, Intel Xeon).", "r²SCAN response to a field in VASP, 4 runs (101 to 104 atoms): 4,170 to 6,580 s each on 16 vCPUs (AMD EPYC).", "r²SCAN+rVV10 force constants in VASP, 4 runs (101 to 104 atoms): 2,135 to 3,058 s each on 16 vCPUs (AMD EPYC).", "r²SCAN+rVV10 elastic constants in VASP, 6 runs (101 to 104 atoms): 2,058 to 6,061 s each on 16 vCPUs (AMD EPYC, Intel Xeon).", "HSE06 levels in VASP, 4 runs (101 to 104 atoms): 477 to 770 s each on 16 vCPUs (AMD EPYC, Intel Xeon).", "r²SCAN optical spectrum in VASP, 4 runs (101 to 104 atoms): 1,287 to 2,253 s each on 16 vCPUs (AMD EPYC, Intel Xeon).", "r²SCAN response to a field in VASP (again, by damped steps, as the Born charges had missed their sum rule) (104 atoms): 5,943 s on 16 vCPUs (AMD EPYC)."]}